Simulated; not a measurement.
{"material": "amorphous SiO₂/largely crystalline HfO₂ with an oxide layer of 50% Mg and 50% Th", "family": "dipole layers between amorphous silica and largely crystalline hafnia", "design": {"dopant": "Th", "codopant": "Mg", "share": 50}, "added_cations_1e14_per_cm2": {"Mg": 3.63, "Th": 3.63}, "method": "Learned potentials made this structure. NEP89 quenched the two films, and PET-MAD relaxed them, and then, with every mass set to 25 u, melted the middle of the stack at 5000 K, held it at 3200 K for 4.5 ps, cooled it to 1400 K in 9 ps and then to 100 K, and relaxed it. r²SCAN at 500 eV (PAW, Γ point, dipole correction) then relaxed it for up to 12 steps, towards 0.12 eV/Å. Atoms tagged 0 stayed where the potentials put them, and those tagged 2 moved as one body. The undoped stacks' and crystalline oxides' values were calculated beforehand in the DFT code, with the same PAW files. A threshold shift is the vacuum step of a blank, which is the same stack with a layer of HfO₂, less this stack's.", "check_against_measurements": "This method missed its check: for six elements, differences between mean shifts were 0.32 V off, where 0.25 was allowed and predicting no change gives 0.44. That supports a large change's direction, and not its size. The other quantities are unchecked. No measured shift was compared for Th.", "limits": "There is no silicon channel, gate metal or fixed charge, and the layer was put at the interface by hand. The potentials have no explicit long-range electrostatics. PET-MAD's energies favour large dipoles more than r²SCAN's do, so it probably exaggerates differences between layers. The slab's free faces can set its gap. The melt's height is fixed by an assumed volume for each oxide, which the added thickness mostly repeats.", "note": "This is one small glass. Its step scatters from glass to glass by 0.6 to 1.2 V, depending on the layer, so only the mean of many is a prediction. A state's shares are as the DFT code divides it among the atoms, and another division would give other shares.", "zero_of_the_shifts": "The blank only adds HfO₂ to HfO₂, which should shift nothing, yet its vacuum step lies 0.26 ± 0.05 V from that of the stack with no layer, for an unknown cause. So the zero of these shifts is unsure by about that much, and those from the blank were mostly more negative than the measured ones.", "threshold_shift_of_all_cells_V": {"mean": -0.279, "standard_error": 0.066, "cells": 128, "mean_from_the_stack_with_no_layer": -0.014}, "r2SCAN": {"vacuum_step_hafnia_less_silica_eV": -0.455, "slab_gap_eV": 3.908, "highest_filled_state_shares": {"O": 0.94, "Si": 0.0, "Hf": 0.05, "Mg": 0.0, "Th": 0.01}, "lowest_empty_state_shares": {"O": 0.64, "Si": 0.26, "Hf": 0.01, "Mg": 0.01, "Th": 0.08}, "threshold_shift_V": -1.104, "largest_force_left_eV_per_angstrom": 0.678, "dopants": {"Mg": {"effective_coordination_number": 4.11, "oxygen_bond_angstrom": 1.996, "share_of_its_oxygens_on_Si": 0.36, "share_of_its_oxygens_on_Hf": 0.5}, "Th": {"effective_coordination_number": 5.57, "oxygen_bond_angstrom": 2.313, "share_of_its_oxygens_on_Si": 0.25, "share_of_its_oxygens_on_Hf": 0.6}}, "Si_O_Si_bridges": 44, "oxygens_on_one_Si": 8, "O_O_bonds": 0}, "structure_from_the_learned_potentials": {"cell_angstrom": [10.5, 10.5, 29.0], "elements": "O O Si O O O O Si Si O O Si O O O Si O O Si Si Si O O Si O O O Si O O Si Si O O O O O Si Si O O O Si Si O O Si O O Si O O O O O O O O O Si O Si Si O O O O Si Si O O Si O Hf O Hf O Hf Hf O O Hf Hf O O O O Hf O O O O O O O Hf O Hf O Hf O Hf O O Hf O O Hf O O O Hf O Hf O O O O O Hf O O O Hf O O O O Hf Hf O Hf Hf Hf O O O Hf O O O O O Hf O O Mg Th O O O Mg Mg O O O Th Th O Th O O O Mg", "tags": "01110100010100111001001000001100110001001010111011101010000110101111011111221112112122221122211211111212211122222222111112111212122112122221122211111111111111111111", "positions_angstrom": [[2.293, 9.936, 7.216], [7.864, 0.599, 9.998], [3.44, 6.751, 11.279], [2.594, 5.561, 10.603], [10.026, 10.475, 7.421], [7.968, 5.324, 12.298], [7.614, 9.796, 6.112], [3.198, 8.731, 6.622], [0.568, 2.601, 8.689], [0.916, 0.874, 13.853], [9.346, 1.275, 5.324], [4.303, 0.065, 11.824], [1.461, 1.271, 8.697], [9.196, 4.045, 5.456], [4.422, 1.502, 12.657], [6.135, 6.298, 9.809], [6.257, 7.023, 13.387], [6.15, 9.936, 8.268], [1.002, 10.329, 8.116], [7.044, 4.145, 11.63], [3.392, 6.002, 7.498], [3.493, 7.612, 7.774], [6.308, 4.376, 15.813], [0.441, 7.893, 5.821], [5.853, 1.203, 6.306], [0.282, 7.858, 7.463], [1.754, 5.787, 7.564], [6.083, 5.442, 6.763], [7.175, 7.197, 10.689], [5.312, 0.231, 10.586], [0.398, 6.431, 8.273], [9.341, 2.633, 6.245], [6.34, 4.769, 10.314], [3.807, 3.255, 10.727], [2.081, 8.043, 5.55], [0.166, 2.857, 7.147], [4.703, 9.292, 6.14], [2.969, 4.249, 9.75], [6.062, 10.117, 6.652], [10.09, 9.16, 5.24], [5.804, 3.685, 12.556], [6.029, 2.026, 8.767], [4.337, 3.076, 12.247], [9.2, 10.286, 6.016], [0.98, 9.465, 9.525], [1.532, 3.699, 9.336], [10.262, 0.19, 12.994], [9.614, 5.577, 7.678], [9.78, 1.106, 11.758], [2.703, 5.114, 13.61], [9.729, 2.487, 9.564], [6.267, 6.156, 8.206], [3.608, 6.284, 12.824], [4.55, 5.86, 6.297], [2.79, 0.03, 11.212], [10.116, 6.56, 5.31], [7.469, 5.895, 5.99], [5.995, 3.833, 6.767], [8.076, 2.392, 7.225], [6.345, 0.56, 9.425], [4.671, 9.465, 12.865], [9.087, 5.544, 6.101], [8.826, 1.731, 10.65], [3.85, 4.76, 8.468], [0.473, 9.385, 12.138], [2.335, 7.958, 11.287], [4.727, 6.956, 10.351], [1.652, 9.434, 10.984], [6.465, 2.39, 7.249], [7.914, 2.852, 11.351], [0.204, 6.556, 9.848], [7.409, 6.929, 12.306], [2.918, 4.559, 20.143], [8.071, 0.737, 19.628], [4.737, 0.529, 21.75], [8.229, 1.791, 23.329], [4.491, 9.707, 18.037], [1.39, 5.857, 19.624], [0.965, 6.146, 15.953], [6.475, 2.942, 23.758], [3.435, 2.121, 16.358], [8.387, 0.443, 15.924], [9.975, 4.377, 22.227], [8.205, 4.266, 18.118], [4.736, 5.779, 21.745], [9.982, 0.5, 23.703], [1.226, 0.534, 21.746], [4.731, 7.038, 23.326], [1.328, 10.203, 18.136], [7.907, 7.431, 15.887], [9.985, 8.192, 23.756], [8.232, 8.507, 21.943], [4.734, 8.506, 21.938], [6.5, 9.872, 20.132], [6.36, 1.74, 19.06], [4.73, 1.791, 23.329], [6.532, 4.502, 20.186], [4.772, 5.465, 19.609], [9.98, 9.594, 16.227], [6.473, 3.449, 17.441], [3.381, 6.837, 19.016], [1.227, 1.792, 23.328], [9.699, 2.004, 19.385], [1.226, 3.258, 21.937], [1.228, 7.042, 23.323], [3.022, 9.683, 20.15], [1.315, 4.927, 17.843], [10.106, 3.554, 17.582], [6.486, 0.501, 23.701], [4.729, 3.253, 21.934], [2.978, 5.749, 23.688], [9.982, 9.629, 22.23], [8.225, 5.784, 21.746], [2.978, 4.372, 22.224], [8.226, 3.257, 21.939], [1.22, 5.782, 21.743], [3.089, 1.719, 19.509], [9.659, 1.939, 16.316], [8.217, 10.173, 17.885], [10.116, 8.807, 18.201], [1.306, 7.82, 17.029], [2.979, 8.189, 23.754], [6.813, 1.768, 16.358], [4.723, 0.509, 19.608], [10.04, 4.926, 19.97], [6.48, 5.749, 23.702], [0.974, 7.785, 19.439], [6.479, 8.191, 23.76], [2.753, 8.611, 18.445], [6.485, 9.624, 22.232], [8.237, 0.534, 21.748], [1.075, 1.071, 19.599], [8.121, 5.716, 19.574], [6.478, 4.376, 22.229], [1.216, 2.312, 17.894], [9.977, 2.943, 23.756], [2.979, 0.5, 23.697], [8.231, 7.039, 23.33], [2.978, 2.941, 23.754], [6.29, 6.668, 18.971], [9.937, 9.976, 19.981], [1.231, 8.509, 21.932], [9.976, 5.75, 23.698], [2.982, 9.625, 22.229], [2.636, 5.478, 15.155], [0.279, 7.174, 14.327], [9.178, 8.287, 14.7], [4.913, 1.088, 15.155], [5.185, 7.405, 16.015], [1.242, 5.038, 12.929], [8.806, 7.371, 18.629], [5.153, 8.413, 14.364], [2.972, 3.2, 18.077], [3.393, 3.665, 13.394], [6.495, 9.924, 15.405], [9.014, 10.285, 13.957], [0.129, 6.695, 12.108], [1.477, 0.774, 15.998], [3.336, 10.161, 15.336], [6.539, 8.327, 17.412], [4.706, 4.107, 18.165], [10.07, 4.761, 16.031], [8.718, 7.747, 12.731], [6.528, 6.141, 15.202]]}, "structure_after_r2SCAN": {"cell_angstrom": [10.5, 10.5, 29.0], "elements": "O O Si O O O O Si Si O O Si O O O Si O O Si Si Si O O Si O O O Si O O Si Si O O O O O Si Si O O O Si Si O O Si O O Si O O O O O O O O O Si O Si Si O O O O Si Si O O Si O Hf O Hf O Hf Hf O O Hf Hf O O O O Hf O O O O O O O Hf O Hf O Hf O Hf O O Hf O O Hf O O O Hf O Hf O O O O O Hf O O O Hf O O O O Hf Hf O Hf Hf Hf O O O Hf O O O O O Hf O O Mg Th O O O Mg Mg O O O Th Th O Th O O O Mg", "tags": "01110100010100111001001000001100110001001010111011101010000110101111011111221112112122221122211211111212211122222222111112111212122112122221122211111111111111111111", "positions_angstrom": [[2.293, 9.936, 7.216], [7.896, 0.641, 9.972], [3.492, 6.729, 11.228], [2.642, 5.495, 10.673], [10.026, 10.475, 7.421], [8.148, 5.376, 12.212], [7.614, 9.796, 6.112], [3.198, 8.731, 6.622], [0.568, 2.601, 8.689], [1.143, 0.892, 13.635], [9.346, 1.275, 5.324], [4.348, 0.11, 11.888], [1.461, 1.271, 8.697], [9.196, 4.045, 5.456], [4.522, 1.532, 12.682], [6.256, 6.229, 9.795], [6.3, 6.954, 13.16], [6.15, 9.936, 8.268], [1.002, 10.329, 8.116], [7.225, 4.147, 11.616], [3.392, 6.002, 7.498], [3.493, 7.612, 7.774], [6.517, 4.509, 15.536], [0.441, 7.893, 5.821], [5.853, 1.203, 6.306], [0.282, 7.858, 7.463], [1.754, 5.787, 7.564], [6.083, 5.442, 6.763], [7.291, 7.216, 10.56], [5.431, 0.14, 10.68], [0.398, 6.431, 8.273], [9.341, 2.633, 6.245], [6.605, 4.719, 10.235], [3.916, 3.242, 10.728], [2.081, 8.043, 5.55], [0.166, 2.857, 7.147], [4.703, 9.292, 6.14], [3.017, 4.202, 9.774], [6.062, 10.117, 6.652], [10.09, 9.16, 5.24], [5.939, 3.744, 12.483], [6.029, 2.026, 8.767], [4.48, 3.099, 12.261], [9.2, 10.286, 6.016], [1.032, 9.45, 9.493], [1.578, 3.664, 9.344], [10.44, 0.238, 12.828], [9.614, 5.577, 7.678], [10.022, 1.075, 11.514], [2.783, 5.172, 13.634], [9.693, 2.583, 9.501], [6.267, 6.156, 8.206], [3.614, 6.46, 12.846], [4.55, 5.86, 6.297], [2.887, 0.047, 11.161], [10.116, 6.56, 5.31], [7.469, 5.895, 5.99], [5.995, 3.833, 6.767], [8.076, 2.392, 7.225], [6.363, 0.557, 9.444], [4.518, 9.504, 13.018], [9.087, 5.544, 6.101], [8.9, 1.74, 10.612], [3.85, 4.76, 8.468], [0.596, 9.352, 12.071], [2.477, 7.972, 11.116], [4.839, 6.795, 10.391], [1.761, 9.434, 10.92], [6.465, 2.39, 7.249], [8.082, 2.825, 11.461], [0.248, 6.553, 9.836], [7.526, 6.968, 12.171], [3.012, 4.758, 19.888], [8.166, 0.886, 19.404], [4.829, 0.677, 21.496], [8.321, 1.939, 23.075], [4.821, 9.962, 17.679], [1.518, 6.09, 19.364], [0.958, 6.211, 15.808], [6.567, 3.09, 23.504], [3.519, 1.966, 16.18], [8.414, 0.62, 15.731], [10.068, 4.525, 21.972], [8.208, 4.354, 17.915], [4.829, 5.927, 21.49], [10.074, 0.648, 23.449], [1.318, 0.682, 21.491], [4.823, 7.186, 23.072], [1.342, 10.378, 17.978], [8.154, 7.453, 15.766], [10.077, 8.34, 23.502], [8.325, 8.655, 21.689], [4.826, 8.654, 21.683], [6.603, 10.021, 19.9], [6.479, 1.882, 18.811], [4.822, 1.939, 23.075], [6.565, 4.648, 19.956], [4.824, 5.62, 19.306], [10.063, 9.8, 16.036], [6.529, 3.519, 17.106], [3.472, 7.011, 18.576], [1.319, 1.94, 23.074], [9.794, 2.164, 19.216], [1.318, 3.406, 21.682], [1.321, 7.19, 23.069], [3.246, 9.787, 19.791], [1.358, 5.099, 17.639], [10.164, 3.748, 17.529], [6.578, 0.649, 23.446], [4.821, 3.401, 21.68], [3.071, 5.897, 23.434], [10.074, 9.777, 21.975], [8.317, 5.932, 21.492], [3.07, 4.52, 21.97], [8.319, 3.406, 21.684], [1.313, 5.93, 21.489], [3.201, 1.86, 19.288], [9.652, 2.117, 16.247], [8.308, 10.304, 17.681], [10.196, 8.927, 18.03], [1.165, 7.87, 16.854], [3.072, 8.337, 23.5], [6.701, 1.803, 16.033], [4.839, 0.651, 19.378], [10.136, 5.054, 19.665], [6.572, 5.897, 23.448], [1.139, 8.016, 19.218], [6.572, 8.339, 23.505], [2.846, 8.842, 17.969], [6.577, 9.772, 21.978], [8.329, 0.682, 21.493], [1.161, 1.239, 19.415], [8.171, 5.808, 19.352], [6.57, 4.524, 21.974], [1.3, 2.498, 17.716], [10.069, 3.091, 23.502], [3.072, 0.648, 23.442], [8.323, 7.187, 23.076], [3.07, 3.089, 23.5], [6.386, 6.795, 18.765], [10.007, 10.125, 19.792], [1.324, 8.657, 21.678], [10.068, 5.898, 23.444], [3.075, 9.773, 21.975], [2.754, 5.616, 15.154], [0.361, 7.31, 14.184], [9.287, 8.477, 14.586], [4.872, 0.484, 15.407], [5.334, 7.503, 15.783], [1.314, 5.056, 13.014], [8.867, 7.521, 18.496], [4.729, 7.828, 13.962], [3.11, 3.259, 17.814], [3.555, 3.805, 13.348], [6.84, 9.889, 15.303], [9.152, 10.458, 13.761], [0.168, 6.689, 12.105], [1.368, 0.974, 15.892], [2.97, 9.797, 15.86], [6.749, 8.395, 17.237], [4.802, 4.235, 17.86], [10.072, 4.843, 15.88], [8.762, 7.848, 12.643], [6.802, 6.264, 15.028]]}, "run_times": ["melt and quench of 2 cells with the learned potential PET-MAD, 64 runs (164 atoms): 2,047 to 6,307 s each on 4 vCPUs (AMD EPYC, Intel Xeon).", "r²SCAN relaxation, 128 runs (164 atoms): 174 to 1,179 s each on 16 vCPUs (AMD EPYC, Intel Xeon).", "HSE06 single point, 4 runs (164 atoms): 700 to 747 s each on 16 vCPUs (AMD EPYC)."]}